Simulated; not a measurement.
{"formula": "Ba6AgAu5", "space_group": "Immm", "property": "Mössbauer parameters", "of": {"nucleus": "197Au"}, "method": {"name": "r²SCAN", "program": "dft", "known_error": "Those of linear gold(I) were 11 to 38% too small, and those of square-planar gold(III) up to 1.9 mm/s off, most of all where the measured one is near zero."}, "notes": ["Spin–orbit coupling is left out, which can move the gradients at and beside Au. In our tests it moved some heavy elements' by next to nothing, and Bi's in Bi₂Se₃ by over half.", "The line was fitted to shifts from −1.47 to +2.45 mm/s, so one outside that range may be further off."], "caution": "Some of these results are doubtful; see the notes after them.", "structure": {"cell": {"a": 5.643, "b": 8.025, "c": 16.986}, "sites": [["Ba", "4g", 0, 0.2559, 0], ["Ba", "8l", 0, 0.2472, 0.3311], ["Ag", "2b", 0, 0.5, 0.5], ["Au", "2c", 0.5, 0.5, 0], ["Au", "4i", 0, 0, 0.1624], ["Au", "4j", 0.5, 0, 0.3327]], "relaxed_in": "r²SCAN", "starting_structure": "a calculated one from the Alexandria database"}, "values": {"sites": {"Au1": {"isomer_shift_mm_per_s": null, "quadrupole_splitting_mm_per_s": 0.37, "Vzz_1e21_V_per_m2": 3.47, "asymmetry": 0.05, "Vzz_axis": "along a"}, "Au2": {"isomer_shift_mm_per_s": null, "quadrupole_splitting_mm_per_s": -0.13, "Vzz_1e21_V_per_m2": -1.23, "asymmetry": 0.14, "Vzz_axis": "along a"}, "Au3": {"isomer_shift_mm_per_s": null, "quadrupole_splitting_mm_per_s": 0.04, "Vzz_1e21_V_per_m2": 0.38, "asymmetry": 0.1, "Vzz_axis": "along c"}}}, "ground_state": {"method": "r²SCAN", "program": "dft", "energy_above_hull_meV_per_atom": 30, "magnetic_order": "none"}, "notes_on_the_results": {"notes": ["The parameters are for atoms at rest. Velocities are for the γ ray of 77.3 keV. The splitting has the sign of eQVzz, for the ground level's tabulated quadrupole moment Q of +547 mb (Stone, IAEA, INDC(NDS)-0833, 2021). A site's number counts its element's sites in the structure's order.", "At Au1 the isomer shift comes out as +7.23 mm/s.", "At Au1, a coarser mesh of k-points changes the quadrupole splitting by 0.02 mm/s.", "At Au2 the isomer shift comes out as +7.18 mm/s.", "At Au2, a coarser mesh of k-points changes the quadrupole splitting by 0.01 mm/s.", "At Au3 the isomer shift comes out as +7.45 mm/s.", "By Löwdin's projections in the DFT code, Au1's d orbitals hold 9.72 electrons, and dxy + dx²−y² − (dxz + dyz)/2 − dz² is 0.00, with z along the axis of Vzz; Au2's d orbitals hold 9.72 electrons, and dxy + dx²−y² − (dxz + dyz)/2 − dz² is 0.00, with z along the axis of Vzz; Au3's d orbitals hold 9.72 electrons, and dxy + dx²−y² − (dxz + dyz)/2 − dz² is 0.00, with z along the axis of Vzz. These counts move charge from anions to cations, so they compare only between sites with like neighbours, and to about 0.03 electron. A positive imbalance makes Vzz more positive, but uneven p orbitals, which aren't counted, often outweigh it.", "The isomer shift is against a source in Pt, from the density at the nucleus by a straight line that is fitted to the measured shifts of 12 sites. It misses those by nearly a fifth of their range, so the shift isn't given as a value."]}, "run_times": {"this_property": ["r²SCAN single point with electric field gradients (12 atoms, 480 k-points): 86 s on 4 vCPUs (Intel Xeon).", "r²SCAN single point with electric field gradients on a coarser k-mesh as a check (12 atoms, 243 k-points): 57 s on 4 vCPUs (Intel Xeon).", "r²SCAN single point (12 atoms, 243 k-points): 13 s on 16 vCPUs (AMD EPYC).", "Together these used 13 vCPU-minutes."]}}